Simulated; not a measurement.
{"series": "Sc(Me-amd)2* → Sc(CH3NC(CH3)NCH2)(Me-amd)* + H* (Me-amd is N,N'-dimethylacetamidinate, C4H9N2), on the clean faces of conductors", "what_changes": "the face", "about": "These values are gathered from the members' own records, and the series may have further members that aren't given here. A pair of members is compared in the methods that have both. The methods disagree on it if two put it in opposite orders, each by more than any stated margin, and it's otherwise too close to tell if one is within that margin. Signs are counted likewise. A percentage is null where the mean size is within the margin. Agreement between methods doesn't show that they're right.", "quantities": [{"quantity": "the reaction's energy, in eV", "methods_and_checks": ["Plane-wave PAW DFT. rev-vdW-DF2 made the structures and vibrations, from starts that learned potentials proposed, and r²SCAN+rVV10, optB88-vdW and RPBE are single points on those structures. optB88-vdW is close kin to rev-vdW-DF2, so their agreement shows little, and RPBE has no dispersion, so it binds large fragments too weakly. A star marks what is adsorbed. Each fragment is alone in its cell on a clean face, where a film that grows is crowded and rough. Energies are electronic, with no zero-point energy unless they say so. Against 9 binding energies of H, O and small molecules on Ru, Rh and Ir, derived from measurements, the mean absolute error was 0.33 eV (29% of the mean size) in rev-vdW-DF2, 0.49 (43%) in r²SCAN+rVV10, 0.33 (29%) in optB88-vdW and 0.29 (25%) in RPBE. In rev-vdW-DF2, all of them were too strong. RPBE's error is mostly that of NH₃ and two alkanes, which it binds too weakly or not at all. In rev-vdW-DF2, 7 differences between them of over 0.2 eV (0.61 on average) were 25% off, and 100% had the right sign. So rev-vdW-DF2 missed our pass mark (0.2 eV and 25%, with differences under 50% off and 85% right in sign). Trends between faces are barely tested. No measured case had a halogen, a precursor or a large ligand, or was on Mo or a compound. In all 26 whole reactions that were checked against tabulated enthalpies (of metal halides, carbonyls and RuO₄), all four methods put the way from the gaseous precursor to the film too far uphill, by a mean 1.6 to 1.9 eV a molecule (47% to 57% of the mean size). Their spread doesn't show this error, and how it's shared among the steps is unknown."], "members": [{"member": "Al₃Sc(111)", "rev-vdW-DF2": -0.01, "r²SCAN+rVV10": -0.04, "optB88-vdW": 0.01, "RPBE": 0.13}, {"member": "ScSi(010)", "rev-vdW-DF2": 0.05, "r²SCAN+rVV10": 0.01, "optB88-vdW": -0.01, "RPBE": 0.06}], "agreement": {"margin": 0.05, "all methods but RPBE": {"on_each_member's_sign": {"agree": 0, "disagree": 0, "too_close_to_tell": 2}, "on_each_pair's_order": {"agree": 0, "disagree": 0, "too_close_to_tell": 1}}, "all methods": {"on_each_member's_sign": {"agree": 0, "disagree": 0, "too_close_to_tell": 2}, "on_each_pair's_order": {"agree": 0, "disagree": 1}}, "r²SCAN+rVV10 against rev-vdW-DF2": {"on_each_member's_sign": {"agree": 0, "disagree": 0, "too_close_to_tell": 2}, "on_each_pair's_order": {"agree": 0, "disagree": 0, "too_close_to_tell": 1}, "mean_difference": -0.035, "mean_absolute_difference_as_percent_of_the_mean_size": null, "mean_absolute_difference_in_changes_between_members_as_percent_of_their_mean_size": 16.7}, "optB88-vdW against rev-vdW-DF2": {"on_each_member's_sign": {"agree": 0, "disagree": 0, "too_close_to_tell": 2}, "on_each_pair's_order": {"agree": 0, "disagree": 0, "too_close_to_tell": 1}, "mean_difference": -0.02, "mean_absolute_difference_as_percent_of_the_mean_size": null, "mean_absolute_difference_in_changes_between_members_as_percent_of_their_mean_size": 133.3}, "RPBE against rev-vdW-DF2": {"on_each_member's_sign": {"agree": 0, "disagree": 0, "too_close_to_tell": 2}, "on_each_pair's_order": {"agree": 0, "disagree": 1}, "mean_difference": 0.075, "mean_absolute_difference_as_percent_of_the_mean_size": null, "mean_absolute_difference_in_changes_between_members_as_percent_of_their_mean_size": 216.7}}}, {"quantity": "the barrier, as the rise from the reactants to the highest of them, the top and the products, in eV", "methods_and_checks": ["Plane-wave PAW DFT. rev-vdW-DF2 made the structures and vibrations, from starts that learned potentials proposed, and r²SCAN+rVV10, optB88-vdW and RPBE are single points on those structures. optB88-vdW is close kin to rev-vdW-DF2, so their agreement shows little, and RPBE has no dispersion, so it binds large fragments too weakly. A star marks what is adsorbed. Each fragment is alone in its cell on a clean face, where a film that grows is crowded and rough. Energies are electronic, with no zero-point energy unless they say so. Against 15 barriers of small molecules on Ru, Rh, Ir and NiAl, derived from measurements (three are those of functionals that match molecular beams, one of them RPBE), the mean absolute error was 0.41 eV (46% of the mean size) in rev-vdW-DF2, 0.50 (55%) in r²SCAN+rVV10, 0.35 (39%) in optB88-vdW and 0.16 (18%) in RPBE. On average rev-vdW-DF2 put the 7 from the gas 0.56 eV (77%) too low, the 5 splittings on the surface 0.29 eV (31%) too low and the 3 recombinations 0.28 eV (22%) too high. In rev-vdW-DF2, 29 differences between them of over 0.2 eV (0.87 on average) were 58% off, and 86% had the right sign. So rev-vdW-DF2 missed our pass mark (0.2 eV and 25%, with differences under 50% off and 85% right in sign). RPBE met it. Trends between faces are barely tested. No measured case had a halogen, a precursor or a large ligand, or was on Mo or a silicide. In all 26 whole reactions that were checked against tabulated enthalpies (of metal halides, carbonyls and RuO₄), all four methods put the way from the gaseous precursor to the film too far uphill, by a mean 1.6 to 1.9 eV a molecule (47% to 57% of the mean size). Their spread doesn't show this error, and how it's shared among the steps is unknown."], "members": [{"member": "Al₃Sc(111)", "rev-vdW-DF2": 0.93, "r²SCAN+rVV10": 1.0, "optB88-vdW": 0.98, "RPBE": 1.08}, {"member": "ScSi(010)", "rev-vdW-DF2": 0.97, "r²SCAN+rVV10": 1.01, "optB88-vdW": 1.0, "RPBE": 1.08}], "agreement": {"margin": 0.05, "all methods but RPBE": {"on_each_member's_sign": {"agree": 2, "disagree": 0}, "on_each_pair's_order": {"agree": 0, "disagree": 0, "too_close_to_tell": 1}}, "all methods": {"on_each_member's_sign": {"agree": 2, "disagree": 0}, "on_each_pair's_order": {"agree": 0, "disagree": 0, "too_close_to_tell": 1}}, "r²SCAN+rVV10 against rev-vdW-DF2": {"on_each_member's_sign": {"agree": 2, "disagree": 0}, "on_each_pair's_order": {"agree": 0, "disagree": 0, "too_close_to_tell": 1}, "mean_difference": 0.055, "mean_absolute_difference_as_percent_of_the_mean_size": 5.8, "mean_absolute_difference_in_changes_between_members_as_percent_of_their_mean_size": null}, "optB88-vdW against rev-vdW-DF2": {"on_each_member's_sign": {"agree": 2, "disagree": 0}, "on_each_pair's_order": {"agree": 0, "disagree": 0, "too_close_to_tell": 1}, "mean_difference": 0.04, "mean_absolute_difference_as_percent_of_the_mean_size": 4.2, "mean_absolute_difference_in_changes_between_members_as_percent_of_their_mean_size": null}, "RPBE against rev-vdW-DF2": {"on_each_member's_sign": {"agree": 2, "disagree": 0}, "on_each_pair's_order": {"agree": 0, "disagree": 0, "too_close_to_tell": 1}, "mean_difference": 0.13, "mean_absolute_difference_as_percent_of_the_mean_size": 13.7, "mean_absolute_difference_in_changes_between_members_as_percent_of_their_mean_size": null}}}]}